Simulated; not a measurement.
{"formula": "Cu2MgO4", "space_group": "Cmcm", "property": "electric field gradients and quadrupole couplings", "method": {"name": "r²SCAN", "program": "dft", "known_error": "In our tests on 74 crystals, none a known magnet or with a U, 83 quadrupole couplings lay typically 10% from the measured ones, but small ones can be far off, and in four salts with nearly degenerate d orbitals Fe's Mössbauer splittings were mostly 1.6 to 3 times too large."}, "notes": ["The gradients are for atoms at rest. Vzz is the tensor's principal value of largest size. A coupling is the size of eQVzz/h, for the isotope's tabulated quadrupole moment Q (Stone, IAEA, INDC(NDS)-0833, 2021). A site's number counts its element's sites in the structure's order.", "The gradients are those of the magnetic state, whose order, uneven filling of the orbitals or slight distortion can give a site a gradient or an asymmetry that the structure's symmetry forbids. Where it makes a site's atoms differ, the largest is given. An NQR line leaves out the hyperfine field of that order, which would split it.", "The remaining notes are on the crystal's structure and ground state.", "r²SCAN can choose the wrong magnetic order, or give one to a crystal that really has none."], "caution": "Some of these results are doubtful; see the notes after them.", "structure": {"cell": {"a": 2.868, "b": 9.418, "c": 9.474}, "sites": [["Cu", "8f", 0, 0.3665, 0.0708], ["Mg", "4c", 0, 0.1084, 0.25], ["O", "4a", 0, 0, 0], ["O", "4c", 0, 0.46, 0.25], ["O", "8f", 0, 0.2742, 0.6141]], "relaxed_in": "r²SCAN", "starting_structure": "a calculated one from the Materials Project"}, "values": {"sites": {"Cu": {"Vzz_1e21_V_per_m2": -4.59, "asymmetry": 0.19, "Vzz_axis": "towards a neighbouring O", "isotope": "63Cu", "quadrupole_coupling_size_MHz": 24.4, "highest_NQR_line_MHz": 12.3}, "Mg": {"Vzz_1e21_V_per_m2": 2.36, "asymmetry": 0.39, "isotope": "25Mg", "quadrupole_coupling_size_MHz": 11.4, "highest_NQR_line_MHz": 3.31}, "O1": {"Vzz_1e21_V_per_m2": -14.0, "asymmetry": 0.06, "isotope": "17O", "quadrupole_coupling_size_MHz": 8.66, "highest_NQR_line_MHz": 2.59}, "O2": {"Vzz_1e21_V_per_m2": 10.6, "asymmetry": 0.83, "isotope": "17O", "quadrupole_coupling_size_MHz": 6.58, "highest_NQR_line_MHz": 1.79}, "O3": {"Vzz_1e21_V_per_m2": -1.83, "asymmetry": 0.12, "isotope": "17O", "quadrupole_coupling_size_MHz": 1.14, "highest_NQR_line_MHz": 0.34}}}, "ground_state": {"method": "r²SCAN", "program": "dft", "energy_above_hull_meV_per_atom": 74, "magnetic_order": "antiferromagnetic"}, "notes_on_the_results": {"notes": ["By Löwdin's projections, Cu's d orbitals hold 9.05 electrons, and dxy + dx²−y² − (dxz + dyz)/2 − dz² is +0.02, with z along the axis of Vzz. These counts move charge from anions to cations, so they compare only between sites with like neighbours, and to about 0.03 electron. A positive imbalance makes Vzz more positive, but uneven p orbitals, which aren't counted, often outweigh it.", "Where the asymmetry is near 1, Vzz's sign and axis say little.", "The remaining notes are on the crystal's structure and ground state.", "Another structure of this formula, one from the Materials Project in space group I4_1/a, lies 63 meV per atom below the crystal.", "Without a U, the gap in r²SCAN of a compound with moments on an open d shell can be several times too narrow."]}, "run_times": {"this_property": ["r²SCAN single point with electric field gradients (28 atoms, 162 k-points, spin-polarised): 13 s on 16 vCPUs (AMD EPYC).", "r²SCAN single point (28 atoms, 162 k-points, spin-polarised): 28 s on 16 vCPUs (AMD EPYC).", "Together these used 11 vCPU-minutes."]}}